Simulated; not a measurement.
{"material": "amorphous SiO₂/largely crystalline HfO₂ with an oxide layer of 75% Tc and 25% Zr", "family": "dipole layers between amorphous silica and largely crystalline hafnia", "design": {"dopant": "Tc", "codopant": "Zr", "share": 25}, "added_cations_1e14_per_cm2": {"Tc": 5.44, "Zr": 1.81}, "method": "Learned potentials made this structure. NEP89 quenched the two films, and PET-MAD relaxed them, and then, with every mass set to 25 u, melted the middle of the stack at 5000 K, held it at 3200 K for 4.5 ps, cooled it to 1400 K in 9 ps and then to 100 K, and relaxed it. r²SCAN at 500 eV (PAW, Γ point, dipole correction) then relaxed it for up to 12 steps, towards 0.12 eV/Å. Atoms tagged 0 stayed where the potentials put them, and those tagged 2 moved as one body. The undoped stacks' and crystalline oxides' values were calculated beforehand in the DFT code, with the same PAW files. A threshold shift is the vacuum step of a blank, which is the same stack with a layer of HfO₂, less this stack's. In trials with Tc alone, no chain of bonds joined the silica to the hafnia in 8 of 11 cells. The shift of such a cell is that of two separate faces with the oxide between them, and not of a bonded gate stack.", "check_against_measurements": "This method missed its check: for six elements, differences between mean shifts were 0.32 V off, where 0.25 was allowed and predicting no change gives 0.44. That supports a large change's direction, and not its size. The other quantities are unchecked. No measured shift was compared for Tc. No measured shift was compared for Zr.", "limits": "There is no silicon channel, gate metal or fixed charge, and the layer was put at the interface by hand. The potentials have no explicit long-range electrostatics. PET-MAD's energies favour large dipoles more than r²SCAN's do, so it probably exaggerates differences between layers. The slab's free faces can set its gap. The melt's height is fixed by an assumed volume for each oxide, which the added thickness mostly repeats.", "note": "This is one small glass. Its step scatters from glass to glass by 0.6 to 1.2 V, depending on the layer, so only the mean of many is a prediction. A state's shares are as the DFT code divides it among the atoms, and another division would give other shares.", "zero_of_the_shifts": "The blank only adds HfO₂ to HfO₂, which should shift nothing, yet its vacuum step lies 0.26 ± 0.05 V from that of the stack with no layer, for an unknown cause. So the zero of these shifts is unsure by about that much, and those from the blank were mostly more negative than the measured ones. This layer's mean shift is negative from the blank and positive from the stack with no layer, so the calculation doesn't show which way it moves a threshold.", "r2SCAN": {"vacuum_step_hafnia_less_silica_eV": -0.177, "slab_gap_eV": 1.291, "highest_filled_state_shares": {"O": 0.95, "Si": 0.0, "Hf": 0.05, "Tc": 0.0, "Zr": 0.0}, "lowest_empty_state_shares": {"O": 0.48, "Si": 0.01, "Hf": 0.0, "Tc": 0.49, "Zr": 0.02}, "threshold_shift_V": -1.746, "largest_force_left_eV_per_angstrom": 0.085, "dopants": {"Tc": {"effective_coordination_number": 3.92, "oxygen_bond_angstrom": 1.715, "share_of_its_oxygens_on_Si": 0.08, "share_of_its_oxygens_on_Hf": 0.32}, "Zr": {"effective_coordination_number": 4.48, "oxygen_bond_angstrom": 2.011, "share_of_its_oxygens_on_Si": 0.0, "share_of_its_oxygens_on_Hf": 0.44}}, "Si_O_Si_bridges": 46, "oxygens_on_one_Si": 4, "O_O_bonds": 0}, "structure_from_the_learned_potentials": {"cell_angstrom": [10.5, 10.5, 32.0], "elements": "O O O O O Si O Si O O O O Si O Si O Si O Si O O O O Si O Si Si Si O Si O O O Si O Si Si O Si Si O O Si O O Si O Si O O O O O O O Si Si O O O O Si O O O O O O Si O O Si O O O O Hf O Hf Hf Hf Hf O O O O O O O Hf O O O O O O Hf O Hf Hf O O O O O O Hf O O O O Hf O Hf O O O Hf O Hf O O O O Hf O O O O O Hf Hf Hf O O Hf Hf O O Hf O Hf Hf Hf O Tc O O O O O O O O O O O Zr O O O Tc O O O Tc O O O O Zr O Tc Tc O O Tc", "tags": "111010001010100110011111111010010001111111010010001100111010000001000010112111222221212221211121221211112122112121212222221122122212111112112112111111111111111111111111111111111", "positions_angstrom": [[4.13, 1.905, 10.397], [2.549, 7.749, 10.172], [5.735, 5.909, 11.652], [7.817, 4.798, 8.233], [10.377, 4.134, 12.397], [1.522, 1.25, 6.482], [5.402, 3.393, 7.976], [4.64, 0.647, 6.613], [7.957, 0.008, 14.865], [2.52, 8.545, 5.662], [4.057, 4.694, 10.006], [1.077, 5.396, 6.963], [4.456, 0.482, 9.681], [9.558, 6.74, 8.194], [8.636, 4.002, 7.077], [9.591, 0.942, 9.712], [2.963, 7.686, 11.75], [3.071, 0.876, 6.368], [10.462, 2.067, 8.836], [4.33, 8.498, 12.045], [1.865, 8.407, 12.69], [7.557, 6.752, 9.949], [3.753, 1.074, 12.765], [9.692, 5.486, 11.833], [0.091, 1.49, 12.095], [0.236, 8.339, 12.606], [5.706, 9.298, 11.878], [1.106, 8.886, 6.38], [8.198, 5.851, 12.381], [4.436, 5.568, 5.981], [0.708, 10.421, 5.919], [0.607, 2.987, 10.008], [4.964, 9.688, 5.98], [10.241, 6.297, 6.775], [1.336, 2.779, 5.877], [7.432, 0.574, 13.442], [4.367, 5.111, 11.539], [8.26, 0.414, 12.065], [3.67, 2.427, 11.857], [9.683, 0.414, 11.278], [3.203, 6.103, 12.078], [9.555, 5.133, 10.257], [2.011, 4.146, 6.509], [10.282, 9.419, 11.444], [1.316, 8.785, 8.006], [4.153, 4.334, 8.461], [2.198, 3.019, 12.017], [5.995, 3.208, 6.452], [0.04, 7.7, 5.997], [4.352, 5.691, 7.602], [0.046, 6.822, 12.039], [10.001, 8.581, 14.006], [7.597, 3.036, 6.346], [9.241, 5.176, 6.107], [3.04, 10.197, 9.595], [0.653, 2.93, 11.62], [7.111, 6.688, 11.503], [9.753, 3.099, 7.818], [6.927, 8.231, 11.95], [5.626, 4.54, 5.587], [3.855, 8.33, 7.901], [4.02, 8.399, 6.271], [4.667, 7.1, 5.535], [5.421, 1.825, 5.848], [1.115, 1.322, 8.027], [5.582, 10.16, 10.513], [2.792, 3.655, 7.862], [5.012, 0.698, 8.198], [2.661, 8.774, 8.923], [3.067, 4.83, 5.467], [4.57, 3.692, 12.325], [8.626, 5.834, 9.163], [4.379, 4.35, 17.259], [5.884, 8.394, 22.164], [2.2, 1.99, 26.532], [5.16, 6.604, 18.528], [0.474, 6.151, 22.087], [2.824, 2.116, 17.35], [7.45, 8.388, 26.105], [2.199, 5.801, 25.009], [0.45, 8.389, 26.107], [0.45, 3.137, 26.107], [7.45, 6.914, 24.716], [0.954, 7.977, 22.229], [0.449, 9.639, 24.522], [8.94, 8.641, 21.41], [0.451, 1.666, 24.717], [5.701, 7.242, 26.531], [0.45, 4.389, 24.524], [4.028, 4.625, 22.41], [9.198, 9.682, 26.478], [7.842, 2.942, 21.479], [2.209, 10.486, 22.747], [7.41, 0.14, 20.772], [9.199, 1.99, 26.53], [5.825, 0.428, 22.883], [3.951, 8.387, 26.108], [7.449, 1.665, 24.716], [7.355, 4.636, 22.285], [5.699, 5.801, 25.009], [3.856, 9.298, 14.7], [5.453, 3.249, 22.326], [0.612, 6.28, 20.021], [6.914, 8.885, 16.609], [2.2, 7.241, 26.533], [0.469, 0.736, 17.179], [5.699, 0.552, 25.006], [9.2, 7.24, 26.532], [0.406, 1.277, 21.218], [7.185, 2.203, 13.621], [3.948, 4.387, 24.526], [5.658, 4.624, 19.025], [7.449, 9.638, 24.521], [5.29, 7.224, 20.541], [3.948, 9.637, 24.523], [0.384, 4.018, 21.29], [2.197, 9.682, 26.481], [2.199, 0.552, 25.007], [0.45, 6.915, 24.718], [9.2, 0.553, 25.006], [5.7, 1.992, 26.531], [5.699, 4.433, 26.483], [8.763, 6.917, 18.798], [9.199, 0.212, 22.973], [7.45, 3.137, 26.107], [3.95, 1.665, 24.718], [3.692, 8.319, 20.926], [3.949, 6.914, 24.721], [7.448, 4.388, 24.524], [2.197, 4.432, 26.484], [6.247, 1.758, 21.24], [9.2, 5.802, 25.008], [4.068, 9.703, 22.268], [7.131, 2.483, 16.417], [4.983, 1.243, 15.393], [7.511, 9.526, 22.454], [0.316, 9.789, 22.196], [9.199, 4.431, 26.48], [2.249, 4.094, 15.416], [8.823, 8.629, 15.663], [5.7, 9.683, 26.48], [8.437, 9.391, 19.444], [6.977, 7.014, 17.65], [3.95, 3.137, 26.108], [4.212, 5.342, 20.562], [10.176, 5.888, 18.556], [6.78, 8.244, 19.405], [2.534, 2.865, 22.586], [5.625, 5.753, 22.906], [8.798, 4.167, 14.948], [4.389, 0.618, 20.852], [9.622, 4.312, 18.507], [5.433, 2.594, 19.459], [0.009, 9.614, 19.76], [2.255, 0.909, 15.076], [6.013, 10.321, 13.117], [0.279, 6.379, 17.069], [6.665, 0.35, 16.846], [9.109, 5.684, 22.779], [2.239, 10.499, 19.068], [1.743, 4.586, 18.118], [1.41, 2.655, 21.305], [8.172, 6.873, 15.953], [4.979, 0.096, 17.827], [1.643, 8.733, 17.173], [0.864, 9.895, 18.1], [7.892, 0.462, 18.285], [9.549, 9.056, 17.491], [2.228, 5.597, 22.85], [6.795, 5.487, 20.539], [3.918, 1.154, 18.992], [6.096, 4.582, 14.812], [2.752, 3.82, 16.995], [7.302, 3.438, 14.984], [2.402, 2.688, 19.909], [7.014, 5.013, 17.713], [3.742, 0.448, 14.489]]}, "structure_after_r2SCAN": {"cell_angstrom": [10.5, 10.5, 32.0], "elements": "O O O O O Si O Si O O O O Si O Si O Si O Si O O O O Si O Si Si Si O Si O O O Si O Si Si O Si Si O O Si O O Si O Si O O O O O O O Si Si O O O O Si O O O O O O Si O O Si O O O O Hf O Hf Hf Hf Hf O O O O O O O Hf O O O O O O Hf O Hf Hf O O O O O O Hf O O O O Hf O Hf O O O Hf O Hf O O O O Hf O O O O O Hf Hf Hf O O Hf Hf O O Hf O Hf Hf Hf O Tc O O O O O O O O O O O Zr O O O Tc O O O Tc O O O O Zr O Tc Tc O O Tc", "tags": "111010001010100110011111111010010001111111010010001100111010000001000010112111222221212221211121221211112122112121212222221122122212111112112112111111111111111111111111111111111", "positions_angstrom": [[4.146, 1.91, 10.378], [2.578, 7.741, 10.163], [5.762, 5.896, 11.644], [7.817, 4.798, 8.233], [10.418, 4.167, 12.376], [1.522, 1.25, 6.482], [5.402, 3.393, 7.976], [4.64, 0.647, 6.613], [8.018, 0.139, 14.81], [2.52, 8.545, 5.662], [4.065, 4.693, 10.006], [1.077, 5.396, 6.963], [4.459, 0.478, 9.68], [9.558, 6.74, 8.194], [8.636, 4.002, 7.077], [9.571, 0.961, 9.688], [2.99, 7.688, 11.743], [3.071, 0.876, 6.368], [10.462, 2.067, 8.836], [4.348, 8.504, 12.059], [1.884, 8.426, 12.653], [7.567, 6.757, 9.951], [3.774, 1.075, 12.736], [9.72, 5.508, 11.809], [0.066, 1.513, 12.076], [0.26, 8.375, 12.532], [5.722, 9.303, 11.881], [1.106, 8.886, 6.38], [8.229, 5.861, 12.375], [4.436, 5.568, 5.981], [0.708, 10.421, 5.919], [0.617, 2.99, 9.997], [4.964, 9.688, 5.98], [10.241, 6.297, 6.775], [1.336, 2.779, 5.877], [7.451, 0.616, 13.387], [4.386, 5.112, 11.539], [8.256, 0.406, 12.006], [3.682, 2.434, 11.834], [9.686, 0.427, 11.243], [3.229, 6.109, 12.079], [9.548, 5.118, 10.246], [2.011, 4.146, 6.509], [10.324, 9.448, 11.358], [1.316, 8.785, 8.006], [4.153, 4.334, 8.461], [2.207, 3.006, 11.998], [5.995, 3.208, 6.452], [0.04, 7.7, 5.997], [4.352, 5.691, 7.602], [0.054, 6.861, 11.964], [10.017, 8.671, 13.905], [7.597, 3.036, 6.346], [9.241, 5.176, 6.107], [3.039, 10.199, 9.593], [0.662, 2.941, 11.609], [7.128, 6.691, 11.506], [9.753, 3.099, 7.818], [6.937, 8.232, 11.947], [5.626, 4.54, 5.587], [3.855, 8.33, 7.901], [4.02, 8.399, 6.271], [4.667, 7.1, 5.535], [5.421, 1.825, 5.848], [1.115, 1.322, 8.027], [5.586, 10.153, 10.507], [2.792, 3.655, 7.862], [5.012, 0.698, 8.198], [2.661, 8.774, 8.923], [3.067, 4.83, 5.467], [4.581, 3.69, 12.316], [8.626, 5.834, 9.163], [4.793, 4.453, 17.12], [6.025, 8.568, 22.127], [2.34, 2.148, 26.514], [5.352, 6.697, 18.496], [0.613, 6.296, 22.107], [3.062, 2.351, 17.257], [7.59, 8.546, 26.087], [2.338, 5.96, 24.992], [0.59, 8.547, 26.089], [0.59, 3.296, 26.089], [7.59, 7.073, 24.699], [1.031, 8.137, 22.203], [0.589, 9.798, 24.504], [9.059, 8.829, 21.363], [0.59, 1.824, 24.699], [5.841, 7.401, 26.513], [0.59, 4.548, 24.506], [4.181, 4.791, 22.402], [9.338, 9.84, 26.46], [7.962, 3.122, 21.388], [2.364, 10.636, 22.742], [7.539, 0.321, 20.748], [9.339, 2.148, 26.513], [5.967, 0.598, 22.85], [4.09, 8.546, 26.09], [7.589, 1.823, 24.699], [7.496, 4.783, 22.281], [5.839, 5.96, 24.991], [3.783, 9.389, 14.731], [5.608, 3.414, 22.327], [0.868, 6.441, 20.025], [7.029, 8.961, 16.524], [2.339, 7.399, 26.515], [0.383, 1.347, 17.434], [5.839, 0.71, 24.988], [9.34, 7.399, 26.514], [0.594, 1.444, 21.2], [7.192, 2.261, 13.511], [4.088, 4.546, 24.508], [5.878, 4.775, 19.054], [7.589, 9.797, 24.503], [5.426, 7.388, 20.52], [4.088, 9.796, 24.506], [0.459, 4.205, 21.228], [2.337, 9.841, 26.463], [2.339, 0.711, 24.99], [0.59, 7.074, 24.7], [9.34, 0.711, 24.988], [5.84, 2.15, 26.514], [5.839, 4.592, 26.465], [9.035, 7.23, 18.797], [9.336, 0.385, 22.946], [7.59, 3.295, 26.089], [4.09, 1.824, 24.7], [3.831, 8.489, 20.899], [4.089, 7.072, 24.703], [7.587, 4.547, 24.506], [2.337, 4.59, 26.466], [6.368, 1.934, 21.211], [9.34, 5.96, 24.99], [4.224, 9.864, 22.245], [7.137, 2.594, 16.324], [5.005, 1.315, 15.33], [7.65, 9.704, 22.438], [0.479, 9.972, 22.237], [9.339, 4.589, 26.462], [2.732, 4.254, 15.195], [8.959, 8.785, 15.634], [5.84, 9.841, 26.462], [8.558, 9.586, 19.445], [7.195, 7.128, 17.67], [4.09, 3.295, 26.09], [4.383, 5.482, 20.545], [10.501, 6.281, 18.493], [6.928, 8.397, 19.366], [2.663, 3.031, 22.448], [5.757, 5.928, 22.883], [9.005, 4.038, 14.88], [4.493, 0.787, 20.817], [10.03, 4.713, 18.164], [5.546, 2.748, 19.43], [0.121, 9.823, 19.646], [2.259, 1.097, 15.039], [6.035, 10.335, 13.111], [0.767, 6.99, 17.181], [6.705, 0.414, 16.808], [9.244, 5.841, 22.768], [2.309, 10.753, 19.01], [2.177, 4.942, 17.856], [1.524, 2.872, 21.179], [8.495, 7.0, 16.05], [5.006, 0.219, 17.775], [1.649, 9.5, 16.763], [0.891, 10.356, 18.002], [7.887, 0.615, 18.239], [9.671, 9.42, 17.386], [2.379, 5.759, 22.825], [6.961, 5.688, 20.559], [4.031, 1.345, 18.968], [6.384, 4.747, 14.689], [3.145, 4.036, 16.811], [7.441, 3.472, 14.88], [2.47, 2.925, 19.753], [7.325, 5.155, 17.83], [3.725, 0.535, 14.488]]}, "run_times": ["melt and quench of 2 cells with the learned potential PET-MAD, 64 runs (177 atoms): 2,389 to 5,946 s each on 4 vCPUs (AMD EPYC, Intel Xeon).", "r²SCAN relaxation, 128 runs (177 atoms): 175 to 1,146 s each on 16 vCPUs (AMD EPYC, Intel Xeon).", "HSE06 single point, 2 runs (177 atoms): 829 to 1,433 s each on 16 vCPUs (AMD EPYC, Intel Xeon)."]}